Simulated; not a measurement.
{"formula": "La2Pt3GaGe4", "space_group": "P-4m2", "property": "orbital make-up of the electronic states", "method": {"name": "r²SCAN, with Löwdin's projections of the states", "program": "our DFT code", "known_error": "In our tests on 61 crystals, our DFT code and VASP agreed within 0.05 eV on a centre and 1 point on a share nine times in ten, but another choice of orbitals often changes a share by 10 to 60% of itself, and typically moves a centre by 0.1 eV, or by 0.3 for an early metal's d and 0.7 for a metal's p."}, "notes": ["Our DFT code projects the states on free atoms' orbitals, made orthogonal by Löwdin's method, and our own script averages over energy, so counts and shares are approximate.", "A shell's centre is the mean energy of the middle 80% of its filled states, over all its element's atoms, and its marks are the means around their 10% and 90% points. Its count includes its share of the bonds, so a formally empty shell has one too.", "Energies are from the Fermi level, and states are counted down to −12 eV, or −17 for La 5d, Ga 4s, Ga 4p, Ge 4s and Ge 4p. A shell may have gaps between its marks, so its centre is a mean and needn't be a level. Weight in a distant band can pull a mark far out, and the centre too.", "Densities of states are of both spins, and are converged to about 5%, except beside narrow peaks and in dips. Those at the Fermi level are averaged over about 0.1 eV, so beside a steep edge they take in its tail.", "The rest of the states lies in shells that aren't named, such as most elements' outer s, or in no orbital, as between the atoms. Most metals' empty p shells aren't projected on, so their neighbours' counts and shares take in part of that weight.", "The d shell of La is wide enough to take in part of the neighbours' states, so its weight in the filled states and at the Fermi level can be too high.", "The f shell of La is empty in the free atom, so its count is mixed in from other states, and its weight in the filled states and at the Fermi level depends much on the projection.", "These states are calculated without spin–orbit coupling, which would split Pt 5d."], "values": {"filled_shells": {"La 5d": {"electrons_per_atom": 2.1, "centre_eV": -2.81, "lower_mark_eV": -8.3, "upper_mark_eV": -0.4}, "La 4f": {"electrons_per_atom": 0.2, "centre_eV": -1.94, "lower_mark_eV": -5.5, "upper_mark_eV": -0.2}, "Pt 5d": {"electrons_per_atom": 8.9, "centre_eV": -3.92, "lower_mark_eV": -5.8, "upper_mark_eV": -1.9}, "Ga 4s": {"electrons_per_atom": 1.1, "centre_eV": -6.8, "lower_mark_eV": -10.8, "upper_mark_eV": -1.5}, "Ga 4p": {"electrons_per_atom": 2.0, "centre_eV": -4.39, "lower_mark_eV": -9.8, "upper_mark_eV": -1.0}, "Ge 4s": {"electrons_per_atom": 1.4, "centre_eV": -9.11, "lower_mark_eV": -11.1, "upper_mark_eV": -2.8}, "Ge 4p": {"electrons_per_atom": 2.7, "centre_eV": -3.76, "lower_mark_eV": -6.9, "upper_mark_eV": -0.8}}, "states_at_the_fermi_level_per_eV_per_atom": 0.37, "mean_states_per_eV_per_atom_in_ranges_from_the_fermi_level": {"−1.5 to 0 eV": 0.47, "−0.3 to 0 eV": 0.38, "0 to 0.3 eV": 0.35, "0 to 1.5 eV": 0.3}, "shares_at_the_fermi_level_percent": {"Ge 4p": 31, "La 5d": 26, "Pt 5d": 17, "Ge 4s": 6, "La 4f": 5, "Ga 4p": 4, "Ga 4s": 2, "the rest": 8}, "states_at_the_fermi_level_per_eV_per_atom_of_its_element": {"La 5d": 0.48, "La 4f": 0.099, "Pt 5d": 0.2, "Ga 4s": 0.083, "Ga 4p": 0.16, "Ge 4s": 0.053, "Ge 4p": 0.28}}, "structure": {"cell": {"a": 4.383, "c": 10.218}, "sites": [["La", "2g", 0, 0.5, 0.2534], ["Pt", "1a", 0, 0, 0], ["Pt", "2g", 0, 0.5, 0.6202], ["Ga", "1b", 0.5, 0.5, 0], ["Ge", "1c", 0.5, 0.5, 0.5], ["Ge", "1d", 0, 0, 0.5], ["Ge", "2g", 0, 0.5, 0.8629]], "relaxed_in": "r²SCAN", "starting_structure": "a calculated one from the Alexandria database"}, "ground_state": {"method": "r²SCAN", "program": "our DFT code", "energy_above_hull_meV_per_atom": 13, "magnetic_order": "none"}, "notes_on_the_results": {"notes": ["Within 1.5 eV of the Fermi level the density of states, per eV and atom and averaged over about 0.1 eV, is highest (0.62) at −1.30 eV. Within 1.5 eV of the Fermi level it is lowest (0.13) at +1.00 eV."]}, "run_times": {"this_property": ["Our DFT code, r²SCAN single point with density of states (10 atoms, 256 k-points, 1,575-point k-mesh for the density of states): 33 s on 16 vCPUs (AMD EPYC)."]}}